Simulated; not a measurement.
{"formula": "Cs3Sb2Cl9", "space_group": "P-3m1", "property": "refractive index and optical absorption", "method": {"name": "r²SCAN+rVV10 by independent particles, moved to HSE06's gap, without excitons, local fields, phonons or spin–orbit coupling", "program": "dft", "known_error": "In our tests on 54 crystals with direct gaps over 1.2 eV, it missed the refractive index measured below the gap by 3% on average, while Abbe numbers were about a quarter too high, and absorption near the edge was often only half the measured."}, "notes": ["If p, d or f levels of Sb form a band edge, spin–orbit coupling mixes them, which can shrink the spread between polarisations.", "The onsets share the error of HSE06's gap. In our tests on 31 oxides and halides of Zn, Cd, Ga, In, Ge, Sn or Sb, HSE06's gap was nearly always narrower than the measured one, by 0.55 eV on average.", "The remaining notes are on the crystal's structure and ground state.", "The gap of a halide in r²SCAN+rVV10 is typically 25 to 35% too narrow, by our tests.", "With spin–orbit coupling a gap in r²SCAN+rVV10 is usually too narrow, so it needn't be nearer the real one than the gap without."], "caution": "Some of these results are doubtful; see the notes after them.", "values": {"refractive_index_at_long_wavelengths": 1.99, "electronic_permittivity": 3.98, "refractive_index_at_589_nm": 2.12, "refractive_index_at_589_nm_by_polarisation": {"across c": 2.13, "along c": 2.11}, "birefringence_at_long_wavelengths": 0.001, "birefringence_at_589_nm": 0.012, "abbe_number": 8.6, "onset_of_direct_absorption_at_1_per_μm_eV": 3.03, "onset_above_band_gap_eV": 0.14, "onset_of_direct_absorption_at_10_per_μm_eV": 3.24, "direct_absorption_at_589_nm_per_μm": 0, "efficiency_of_an_ideal_solar_cell_0.5_μm_thick_by_direct_absorption_percent": 4.0}, "structure": {"cell": {"a": 7.497, "c": 9.231}, "sites": [["Cs", "1a", 0, 0, 0], ["Cs", "2d", "1/3", "2/3", 0.3311], ["Sb", "2d", "1/3", "2/3", 0.8094], ["Cl", "3e", 0.5, 0, 0], ["Cl", "6i", 0.1714, 0.8286, 0.6611]], "relaxed_in": "r²SCAN+rVV10", "starting_structure": "a calculated one from the Materials Project"}, "ground_state": {"method": "r²SCAN+rVV10", "program": "dft", "energy_above_hull_meV_per_atom": 0, "magnetic_order": "none"}, "notes_on_the_results": {"notes": ["Every transition is moved up by 0.47 eV, which makes the least direct gap 2.99 eV, as in HSE06. The band gap in HSE06 is 2.90 eV, and without phonons nothing is absorbed between the two.", "The transition across r²SCAN+rVV10's least direct gap, at Γ, is allowed: its Kane energy 2|p|²/m is 2.15 eV, as a mean over polarisations (0.00 across c and 6.4 along c).", "Some polarisation reaches 1 per μm at 2.99 eV, and at 3.18 eV all of them do, a spread of 0.18 eV. By axis, it is first reached at 3.18 eV across c and 2.99 eV along c.", "Up to 10 eV, the mean ε₂, smoothed, has peaks of 4.3 at 3.9 eV, 2.1 at 5.0 eV, 4.7 at 6.3 eV and 4.4 at 9.2 eV.", "Sunlight (AM1.5G) offers 2.5 mA/cm² above the band gap of 2.90 eV, of which a film 500 nm thick on a mirror, with no reflection at its front, absorbs 1.7 by direct transitions. With only the radiative loss of a perfect absorber with that gap, a film's efficiency would be 4.0%.", "Spin–orbit coupling, which is left out, narrows the least direct gap by 0.19 eV, and may move the onsets by as much."]}, "run_times": {"this_property": ["HSE06 single point with band energies (14 atoms, 18 k-points, bands at 3 k-points): 12 s on 16 vCPUs (AMD EPYC).", "r²SCAN+rVV10 single point with independent-particle optics, 2 runs (14 atoms, 36 k-points): 25 s (1 k-point for the optics, 33 empty bands) and 4.1 min (78 empty bands) on 4 vCPUs (AMD EPYC).", "Together these used 21 vCPU-minutes."]}}